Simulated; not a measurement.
{"formula": "Sr2AgSn8", "space_group": "P4/mmm", "property": "Mössbauer parameters", "of": {"nucleus": "119Sn"}, "method": {"name": "r²SCAN", "program": "dft", "known_error": "In our tests its isomer shifts missed 27 measured ones by 0.12 mm/s on average, and its splittings were typically a quarter off, and too large for tin(II)."}, "notes": ["The parameters are for atoms at rest. Velocities are for the γ ray of 23.87 keV. The splitting has the sign of eQVzz, for the excited level's tabulated quadrupole moment Q of −132 mb (Stone, IAEA, INDC(NDS)-0833, 2021). A site's number counts its element's sites in the structure's order.", "The isomer shift is against CaSnO₃ or SnO₂, from the density at the nucleus by a straight line that is fitted to the measured shifts of 27 sites. How well it ranks similar crystals hasn't been tested.", "Spin–orbit coupling is left out, which can move the gradients at and beside Sn. In our tests it moved some heavy elements' by next to nothing, and Bi's in Bi₂Se₃ by over half.", "The remaining notes are on the crystal's structure and ground state.", "r²SCAN puts grey tin, the reference for Sn, about 0.1 eV per atom too far below white tin, the metal (against the real difference in Mehl et al., arXiv:2010.07168). So a metal's formation energy can be about 0.1 eV too high for each Sn atom, as our fit to measured intermetallics also finds, with a wide scatter. That changes its energy above the hull only where elemental Sn is a competing phase."], "values": {"sites": {"Sn1": {"isomer_shift_mm_per_s": 2.61, "quadrupole_splitting_mm_per_s": -1.17, "Vzz_1e21_V_per_m2": 14.1, "asymmetry": 0.06, "Vzz_axis": "at right angles to c"}, "Sn2": {"isomer_shift_mm_per_s": 2.7, "quadrupole_splitting_mm_per_s": -1.13, "Vzz_1e21_V_per_m2": 13.6, "asymmetry": 0, "Vzz_axis": "along c"}, "Sn3": {"isomer_shift_mm_per_s": 2.64, "quadrupole_splitting_mm_per_s": -0.93, "Vzz_1e21_V_per_m2": 11.2, "asymmetry": 0.08, "Vzz_axis": "at right angles to c"}}, "mean_isomer_shift_mm_per_s": 2.65}, "structure": {"cell": {"a": 4.956, "c": 12.526}, "sites": [["Sr", "2g", 0, 0, 0.3107], ["Ag", "1a", 0, 0, 0], ["Sn", "2e", 0, 0.5, 0.5], ["Sn", "2h", 0.5, 0.5, 0.3133], ["Sn", "4i", 0, 0.5, 0.1242]], "relaxed_in": "r²SCAN", "starting_structure": "a calculated one from the Alexandria database"}, "ground_state": {"method": "r²SCAN", "program": "dft", "energy_above_hull_meV_per_atom": 135, "magnetic_order": "none"}, "notes_on_the_results": {"notes": ["By Löwdin's projections, Sn1's valence shell holds 1.53 s and 2.46 p electrons, of which the p orbital along the axis of Vzz holds 0.70 electrons, and the two across it 0.88 each on average; Sn2's valence shell holds 1.56 s and 2.40 p electrons, of which the p orbital along the axis of Vzz holds 0.68 electrons, and the two across it 0.86 each on average; Sn3's valence shell holds 1.59 s and 2.52 p electrons, of which the p orbital along the axis of Vzz holds 0.74 electrons, and the two across it 0.89 each on average. These counts move charge from anions to cations, so they compare only between sites with like neighbours, and to about 0.03 electron. In our tests an imbalance of under 0.2 electron followed the gradient poorly. In a few test crystals an s electron was worth about +3.6 mm/s of shift, and a p electron −0.4."]}, "run_times": {"this_property": ["r²SCAN single point with electric field gradients (11 atoms, 600 k-points): 13 s on 16 vCPUs (AMD EPYC).", "r²SCAN single point with electric field gradients (11 atoms, 294 k-points): 20 s on 4 vCPUs (AMD EPYC).", "r²SCAN single point (11 atoms, 294 k-points): 31 s on 4 vCPUs (AMD EPYC).", "Together these used 6.9 vCPU-minutes."]}}